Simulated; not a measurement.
{"formula": "Cd2As2PI", "space_group": "C2/c", "property": "orbital make-up of the electronic states", "method": {"name": "r²SCAN+rVV10, with Löwdin's projections of the states", "program": "our DFT code", "known_error": "In our tests on 61 crystals, our DFT code and VASP agreed within 0.05 eV on a centre and 1 point on a share nine times in ten, but another choice of orbitals often changes a share by 10 to 60% of itself, and typically moves a centre by 0.1 eV, or by 0.3 for an early metal's d and 0.7 for a metal's p."}, "notes": ["Our DFT code projects the states on free atoms' orbitals, made orthogonal by Löwdin's method, and our own script averages over energy, so counts and shares are approximate.", "A shell's centre is the mean energy of the middle 80% of its filled states, over all its element's atoms, and its marks are the means around their 10% and 90% points. Its count includes its share of the bonds, so a formally empty shell has one too.", "In our tests against measurement (in arXiv:1505.05245 and arXiv:2007.11150), r²SCAN put the d states of Zn and Cd 1.6 to 3.2 eV too high.", "Energies are from the valence-band top, and states are counted down to −17 eV. A shell may have gaps between its marks, so its centre is a mean and needn't be a level. Weight in a distant band can pull a mark far out, and the centre too.", "The shares of the highest filled and the lowest empty state are means over any states that are degenerate with them. Those within 0.3 eV can differ, since a flatter band nearby can outweigh that state.", "These states are calculated without spin–orbit coupling, which would split I 5p.", "The remaining notes are on the crystal's structure and ground state.", "The gap in r²SCAN+rVV10 is typically 20 to 30% too narrow, by our tests."], "caution": "Some of these results are doubtful; see the notes after them.", "structure": {"cell": {"a": 8.329, "b": 9.515, "c": 7.878, "beta": 100.84}, "sites": [["Cd", "8f", 0.2438, 0.1467, 0.2091], ["As", "8f", 0.1248, 0.4514, 0.466], ["P", "4e", 0, 0.2995, 0.25], ["I", "4e", 0, 0.8748, 0.25]], "relaxed_in": "r²SCAN+rVV10", "starting_structure": "a calculated one, made by putting other elements into a structure from the Materials Project or the Crystallography Open Database and relaxing it with the learned potential PET-OMat"}, "values": {"filled_shells": {"Cd 4d": {"electrons_per_atom": 10.0, "centre_eV": -8.58, "lower_mark_eV": -8.9, "upper_mark_eV": -8.2}, "As 4s": {"electrons_per_atom": 1.7, "centre_eV": -10.63, "lower_mark_eV": -13.6, "upper_mark_eV": -4.8}, "As 4p": {"electrons_per_atom": 3.7, "centre_eV": null, "lower_mark_eV": null, "upper_mark_eV": -0.6}, "P 3p": {"electrons_per_atom": 3.8, "centre_eV": null, "lower_mark_eV": null, "upper_mark_eV": -1.1}, "I 5p": {"electrons_per_atom": 5.6, "centre_eV": -2.63, "lower_mark_eV": -4.6, "upper_mark_eV": -1.2}}, "shares_within_0.3_eV_of_the_valence_band_top_percent": {"As 4p": 74, "I 5p": 9, "P 3p": 4, "Cd 4d": 2, "As 4s": 1, "the rest": 10}, "shares_within_0.3_eV_of_the_conduction_band_bottom_percent": {"As 4p": 33, "As 4s": 6, "P 3p": 4, "I 5p": 4, "the rest": 52}, "shares_of_the_highest_filled_state_percent": {"As 4p": 83, "P 3p": 5, "Cd 4d": 2, "I 5p": 2, "the rest": 7}, "shares_of_the_lowest_empty_state_percent": {"As 4p": 35, "As 4s": 6, "I 5p": 3, "P 3p": 2, "the rest": 54}}, "ground_state": {"method": "r²SCAN+rVV10", "program": "our DFT code", "energy_above_hull_meV_per_atom": 10, "magnetic_order": "none"}, "notes_on_the_results": {"notes": ["Part of As 4p lies far down, among the s bands, which pull its lower mark down to −7.9 eV, and can pull its centre too, which comes out at −3.01 eV, so neither is given as a value.", "Part of P 3p lies far down, among the s bands, which pull its lower mark down to −8.3 eV, and can pull its centre too, which comes out at −3.32 eV, so neither is given as a value.", "The rest of the states lies in shells that aren't named, such as most elements' outer s, or in no orbital, as between the atoms. At the conduction-band bottom it is so large that the named shells are a poor description. Most metals' empty p shells aren't projected on, so their neighbours' counts and shares take in part of that weight."]}, "run_times": {"this_property": ["Our DFT code, r²SCAN+rVV10 single point with density of states (12 atoms, 4×4×4 k-mesh, 567-point k-mesh for the density of states): 48 s on 16 vCPUs (Intel Xeon)."]}}